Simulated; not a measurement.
{"formula": "LaAu4", "space_group": "I4/mmm", "property": "relaxed structure and formation energy", "method": {"name": "r²SCAN", "program": "dft", "known_error": "On alloys and other crystals with few anions or none in our tests, it missed measured formation enthalpies by 0.05 eV per atom and volumes by 1.5% on average. Its competing phases and elements may have used any of our builds. Put on one zero, their energies agreed within 0.13 meV per atom in nine of ten, but about one magnetic run in fifty ended in another state."}, "notes": ["A learned potential took the relaxation's first steps, and DFT finished it. No distortion of lower symmetry was looked for, except any that an order of spins or orbitals brings, so the crystal may be unstable against one.", "The values with spin–orbit coupling rest on a further run, with no atom moved. All the others leave it out.", "The hull is built from a list of measured and predicted phases of these elements, in the same method. Most of those were relaxed by a learned potential and then loosely by DFT, which in a few left the potential's cell as it was.", "In our tests the cohesive energies of 22 transition metals missed by 0.4 eV per atom on average, and a compound carries its elements' errors in proportion.", "The states at the Fermi level are averaged over about 0.1 eV.", "The formation energy is relative to double hcp La and fcc Au.", "Our list of phases has no other structure of this formula, so none was compared."], "structure": {"cell": {"a": 6.648, "c": 4.921}, "sites": [["La", "2a", 0, 0, 0], ["Au", "8j", 0.2014, 0.5, 0]], "relaxed_in": "r²SCAN", "before_relaxation": {"source": "a calculated one from the Open Quantum Materials Database", "space_group": "I4/m", "cell": {"a": 6.676, "c": 4.898}, "sites": [["La", "2a", 0, 0, 0], ["Au", "8h", 0.2015, 0.478, 0]]}}, "values": {"formation_energy_eV_per_atom": -0.633, "energy_above_hull_meV_per_atom": 31, "cohesive_energy_eV_per_atom": 4.16, "band_gap_eV": 0.0, "states_at_fermi_level_per_eV_per_atom": 0.3, "unenhanced_sommerfeld_coefficient_mJ_per_K2_per_mol_of_atoms": 0.7, "density_g_per_cm3": 14.15, "volume_Å3_per_atom": 21.75, "magnetic_order": "none", "formation_energy_with_spin_orbit_eV_per_atom": -0.627, "band_gap_with_spin_orbit_eV": 0.0, "states_at_fermi_level_with_spin_orbit_per_eV_per_atom": 0.33, "dimensions_of_bonding": 3, "is_polar": false, "nearest_neighbours_Å": {"Au–Au": 2.68, "La–Au": 3.16}, "neighbours": {"La": "16 Au (8 at 3.16 and 8 at 3.58 Å)", "Au": "7 Au (1 at 2.68, 2 at 2.81 and 4 at 3.11 Å) and 4 La (2 at 3.16 and 2 at 3.58 Å)"}, "lowest_mixture_of_other_formulas": [{"formula": "La14Au51", "space_group": "P-6", "share_of_atoms": 0.788, "formation_energy_eV_per_atom": -0.712, "structure_is_from": "the Materials Project"}, {"formula": "LaAu6", "space_group": "C2/c", "share_of_atoms": 0.212, "formation_energy_eV_per_atom": -0.484, "structure_is_by_analogy": true}], "energy_above_that_mixture_meV_per_atom": 31}, "notes_on_the_results": {"notes": ["The crystal's relaxation began in space group I4/m with 5 atoms in the primitive cell, and ended within 0.03 Å of the higher symmetry of space group I4/mmm.", "The relaxed crystal is itself among the listed phases, one built by analogy with a form of HoAu₄.", "No lower state came from starting with parallel or opposed spins."]}, "run_times": {"relaxation_and_ground_state": ["The learned potential PET-MAD, first guess at the structure, which DFT may not use (5 atoms): 13 s on 4 vCPUs (AMD EPYC).", "r²SCAN single point, 8 runs: from 5 s (5 atoms, 96 k-points, spin-polarised) to 14 s (10 atoms, 160 k-points, spin-polarised, light settings) on 4 vCPUs (AMD EPYC), summing to 66 s.", "r²SCAN single point, 2 runs (10 atoms, spin-polarised, light settings): 9 s (160 k-points) and 12 s (180 k-points) on 16 vCPUs (AMD EPYC).", "r²SCAN relaxation (5 atoms, 320 k-points, 7 steps): 23 s on 4 vCPUs (AMD EPYC).", "r²SCAN relaxation (5 atoms, 864 k-points, 7 steps): 13 s on 16 vCPUs (AMD EPYC).", "r²SCAN single point with band energies (5 atoms, 500 k-points, bands at 282 k-points): 11 s on 4 vCPUs (AMD EPYC).", "r²SCAN single point with density of states (5 atoms, 6×6×6 k-mesh, 12×12×12 k-mesh for the density of states): 11 s on 4 vCPUs (AMD EPYC).", "r²SCAN+SOC single point with density of states (5 atoms, 6×6×6 k-mesh, 12×12×12 k-mesh for the density of states): 16 s on 16 vCPUs (AMD EPYC).", "Together these used 22 vCPU-minutes."]}}